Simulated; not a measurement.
{"formula": "Rb2AgAs3Se6", "space_group": "P2_1/c", "property": "point defect", "of": {"defect": "Sr on Ag's site"}, "method": {"name": "r²SCAN+rVV10 supercell at one k-point, searched from several starting structures in PBEsol, corrected for its size, and set against HSE06's band edges", "program": "VASP 6.6.1, with our DFT code for the band edges and the permittivity, and pydefect 0.10.1 for the correction"}, "notes": ["Charges from +1 to −1 were calculated, in a supercell of 96 atoms whose images lie 14.9 Å apart. There, at one mean-value k-point, away from Γ, VASP relaxed eleven defect structures with PBEsol, and then, with r²SCAN+rVV10, the best at each charge that the defect held. A relaxation stops, often at its first step in the second functional, once it is predicted to gain under 4 meV more in the first or 8 meV in the second, and that gain is counted. One that runs out of steps may have up to 50 meV left. The size correction (after Kumagai and Oba) uses a static permittivity of 8.1 to 10.9 by axis.", "This Sr has its usual valence at a charge of +1, so at −1 the last electrons may be trapped on the host's atoms beside it. Only the nearest neighbours are listed, so longer bonds may be left out.", "The remaining notes are on the crystal's structure and ground state.", "r²SCAN+rVV10 puts Cu's and Ag's filled d levels too high, so such a compound's gap is typically 0.6 to 1.1 eV too narrow, and can close."], "values": {"host_band_gap_eV": 2.14, "stable_charges": [1, -1], "further_charges_may_be_stable": true, "transition_levels": [{"charges": "+1/-1", "above_valence_band_eV": 1.32, "below_conduction_band_eV": 0.82}], "formation_energy_with_fermi_level_at_valence_band_top_eV": {"+1": 0.48, "0": 1.81, "-1": 3.12}, "formation_energy_with_fermi_level_in_mid_gap_eV": 1.55, "growth_for_these_energies": {"favours_the_defect": "most", "chemical_potentials_from_elements_at_0_K_eV": {"Sr": -4.58, "Ag": -0.3}, "in_equilibrium_with": ["solid RbAsSe₂ from the Materials Project", "solid SrSe from the Materials Project", "solid RbAs₂Se₃ (structure by analogy)"]}, "capture_of_a_carrier": {"charge_before": -1, "captures": "hole", "zero_phonon_line_eV": 1.32, "relaxation_energy_eV": 0.67, "mean_phonon_energy_meV": 9, "huang_rhys_factor": 74.1, "classical_barrier_to_nonradiative_capture_eV": 0.16, "emission_peak_if_radiative_eV": 0.65, "emission_width_at_300_K_eV": 0.44}}, "structure": {"cell": {"a": 12.712, "b": 7.702, "c": 18.233, "beta": 128.44}, "sites": [["Rb", "4e", 0.0799, 0.1105, 0.2328], ["Rb", "4e", 0.2763, 0.6299, 0.6104], ["Ag", "4e", 0.0285, 0.0057, 0.425], ["As", "4e", 0.2811, 0.0905, 0.6541], ["As", "4e", 0.3399, 0.5442, 0.3684], ["As", "4e", 0.3898, 0.1613, 0.5065], ["Se", "4e", 0.0858, 0.2358, 0.0505], ["Se", "4e", 0.1578, 0.6783, 0.231], ["Se", "4e", 0.2241, 0.1051, 0.9182], ["Se", "4e", 0.2531, 0.5832, 0.9567], ["Se", "4e", 0.3855, 0.2113, 0.8086], ["Se", "4e", 0.4567, 0.2354, 0.6606]], "relaxed_in": "r²SCAN+rVV10", "starting_structure": "a measured one from the Crystallography Open Database"}, "ground_state": {"method": "r²SCAN+rVV10", "program": "our DFT code", "energy_above_hull_meV_per_atom": 0, "magnetic_order": "none"}, "notes_on_the_results": {"notes": ["Aligned by the mean electrostatic potential, HSE06's valence-band top lies 0.30 eV below r²SCAN+rVV10's, and its conduction-band bottom 0.27 eV above r²SCAN+rVV10's, whose gap is 1.57 eV with the supercell's settings. Unless it is said below, a deep level stays put while those edges move, so its depth changes by that edge's shift.", "The level (+1/−1) takes more than one electron at once, but there the charge 0 lies 0.01 eV higher, so near that a negative U isn't shown.", "At a charge of +1, it has 5 Se at 2.91 to 3.29 Å and 1 As at 3.51 Å, where Ag had 4 Se at 2.63 to 2.77 Å and 1 As at 3.39 Å, and lies 0.5 Å off the site. At a charge of −1, it has 5 Se at 2.95 to 3.38 Å, 2 As at 3.27 to 3.45 Å and 1 Ag at 3.52 Å, where Ag had 4 Se at 2.63 to 2.77 Å, 1 Ag at 3.24 Å and 1 As at 3.39 Å, and lies 0.5 Å off the site, and one Se atom has moved 0.8 Å away from the defect's site.", "At a charge of −1 the defect can capture a hole from the valence-band top, which frees 1.32 eV. The atoms then move, by 14.7 amu^½ Å in mass-weighted distance, and give 0.67 eV to phonons, so the emission peaks at 0.65 eV. Of that relaxation, 0.06 eV is the correction for the cell's size, mostly for the ions' polarisation beyond it. The motion and its forces are only those within the cell. By the forces that set off that motion, the phonons' mean energy is 9 meV, and so the Huang–Rhys factor is 74. That makes the band 0.18 eV wide at half its height in the cold, and 0.44 eV at 300 K. The two states' parabolas cross 0.16 eV up, which is the classical barrier to capture without light. Any error in HSE06's gap passes into these energies. This capture is at the level (0/−1), 1.32 eV above the valence-band top and 0.82 eV below the conduction-band bottom. That isn't among the levels above, since the state at a charge of 0 misses being stable by 0.01 eV where it comes nearest. In that state, with one unpaired electron and 61% of the atoms' spin on two As, it has 5 Se at 2.95 to 3.14 Å, 1 As at 3.52 Å and 1 Ag at 3.56 Å, where Ag had 4 Se at 2.63 to 2.77 Å, 1 Ag at 3.24 Å and 1 As at 3.39 Å, and lies 0.5 Å off the site. Stiff modes rule the phonons' mean energy, so the Huang–Rhys factor is a lower bound. In our tests in GaN, this method's emission peaks were 0.15 to 0.9 eV too low."], "on_the_method": {"known_error": "Twenty donors' levels were 0.15 eV from measured ones on average, but the seven deeper than 0.1 eV were 0.4 off and the worst 1.4; formation energies were 0.5 eV off for Schottky and Frenkel pairs, nearly all in halides, and a like calculation of neutral oxygen vacancies was 0.8 eV off."}}, "run_times": {"this_property": ["Our DFT code, r²SCAN single point, 2 runs (48 atoms): 16 s (12 k-points) and 36 s (32 k-points) on 16 vCPUs (Intel Xeon).", "Our DFT code, r²SCAN single point with band energies, 4 runs (48 atoms): from 36 s (18 k-points, bands at 4 k-points) to 1.9 min (12 k-points, bands at 43 k-points) on 16 vCPUs, summing to 4.4 min.", "Our DFT code, HSE06 single point with band energies (48 atoms, 4 k-points, bands at 3 k-points): 3.0 h on 32 vCPUs (Intel Xeon).", "Our DFT code, r²SCAN DFPT Γ-point phonons, permittivity and Born charges with their ground state (48 atoms, 12 k-points, further k-points of its own for the field's response): 9.8 min on 16 vCPUs (Intel Xeon).", "pydefect, finite-size charge corrections, 11 runs: 1 to 3 s each on 4 vCPUs, summing to 23 s.", "Its runs, timed or not, include those on the perfect crystal, and any on an element, but not those behind its hull of competing phases."]}}